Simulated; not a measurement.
{"formula": "PbEu2I6", "space_group": "R-3m", "property": "effective masses", "method": {"name": "r²SCAN+rVV10 without spin–orbit coupling or phonons, as the bare bands' conductivity masses, averaged over each edge's carriers at 300 K", "program": "The DFT code and BoltzTraP2 26.3.1", "known_error": "We have no test on magnets or on bands as narrow as its holes', whose masses depend strongly on the functional, and whose real carriers often hop as small polarons."}, "notes": ["A carrier's mass is the harmonic mean over directions.", "The distance to the next band is the least at one k-point, among the states within 0.1 eV of the edge.", "A density-of-states mass is that of one band with both spins which would hold as many carriers.", "Spin–orbit coupling splits a degenerate valence top, and can make the holes' density-of-states mass lighter.", "The moments are held in their order, which a real crystal may have lost at 300 K. Another order, even of nearly the same energy, can halve or double a heavy mass.", "Values are capped at 50 mₑ. A heavier mass is only rough, and the interpolation's noise can make it far too light.", "r²SCAN+rVV10 puts europium's filled 4f states too high, so the holes here may be theirs where a real crystal's aren't.", "Coordinates of k are in the reciprocal axes of the conventional cell.", "The remaining notes are on the crystal's structure and ground state.", "r²SCAN can make the volume of a compound of divalent Eu 5% too small.", "r²SCAN puts europium's filled 4f states too high, so the real gap may be much wider than r²SCAN's.", "With spin–orbit coupling a gap in r²SCAN+rVV10 is usually too narrow, so it needn't be nearer the real one than the gap without.", "r²SCAN+rVV10 can choose the wrong magnetic order, or give one to a crystal that really has none."], "caution": "Some of these results are doubtful; see the notes after them.", "structure": {"cell": {"a": 4.614, "c": 63.161}, "sites": [["Pb", "3a", 0, 0, 0], ["Eu", "6c", 0, 0, 0.4444], ["I", "6c", 0, 0, 0.0821], ["I", "6c", 0, 0, 0.1932], ["I", "6c", 0, 0, 0.304]], "relaxed_in": "r²SCAN+rVV10", "starting_structure": "a calculated one, made by putting other elements into a structure from the Materials Project or the Crystallography Open Database and relaxing it with the learned potential PET-OMat"}, "values": {"electron_mass_mₑ": 0.45, "electron_masses_by_direction_mₑ": {"in the ab plane": 0.3, "along c": "over 50"}, "electron_density_of_states_mass_mₑ": 0.64, "effective_density_of_conduction_states_at_300_K_per_cm3": 1.3e+19, "conduction_bottom_at": "zone-boundary point k = (0, 0, 1.5)", "distance_to_the_next_conduction_band_of_its_spin_eV": 0.78, "distance_to_the_conduction_bottom_of_the_other_spin_eV": 0.0, "hole_mass_mₑ": 18, "hole_masses_by_direction_mₑ": {"in the ab plane": 12, "along c": "over 50"}, "hole_density_of_states_mass_mₑ": 12, "effective_density_of_valence_states_at_300_K_per_cm3": 1e+21, "valence_top_at": "zone-boundary point k = (0, 0, 1.5)", "distance_to_the_next_valence_band_of_its_spin_eV": 0.0, "distance_to_the_valence_top_of_the_other_spin_eV": 2.37}, "ground_state": {"method": "r²SCAN+rVV10", "program": "dft", "energy_above_hull_meV_per_atom": 7, "magnetic_order": "ferromagnetic", "kind_of_order_is_decided_in_this_method": false}, "notes_on_the_results": {"notes": ["Spin–orbit coupling, which is left out, takes much of r²SCAN+rVV10's gap, so the real masses may be far from these, and even several times lighter.", "Electrons, whose edge lies at the zone-boundary point k = (0, 0, 1.5): 0.30 mₑ in the ab plane and 58 along c, with a harmonic mean of 0.45. Their density-of-states mass, that of one band with both spins which would hold as many carriers as all their valleys do, is 0.64 mₑ. At the edge's own wavevector, the next band of its spin lies 0.90 eV higher. Among the states within 0.1 eV of the edge, that vertical distance falls to about 0.78 eV. The other spin's edge lies at about the same level.", "Holes, whose edge lies at the zone-boundary point k = (0, 0, 1.5): 12.0 mₑ in the ab plane and over 3100 along c, with a harmonic mean of 17.9. Their density-of-states mass, that of one band with both spins which would hold as many carriers as all their valleys do, is 11.7 mₑ. Two bands of one spin meet at the edge, to within 5 meV. The other spin's edge lies about 2.37 eV lower.", "The gap of these bands, 0.48 eV, is well under HSE06's, 2.25, so their edges may be other states than the real ones, or have other shapes.", "The remaining notes are on the crystal's structure and ground state.", "The magnetic order is undecided, since the lowest states are too close to rank with confidence."]}, "run_times": {"this_property": ["r²SCAN+rVV10 single point with band energies, 7 runs (9 atoms, 121 k-points, spin-polarised): from 9 s (bands at 1 k-point) to 69 s (bands at 320 k-points) on 16 vCPUs (Intel Xeon), summing to 4.1 min.", "BoltzTraP2, band interpolation and Boltzmann transport (9 atoms, 16 bands, 144 irreducible k-points): 18 s on 4 vCPUs (AMD EPYC).", "Together these used 67 vCPU-minutes."]}}